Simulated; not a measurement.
{"material": "amorphous SiO₂/largely crystalline HfO₂ with an oxide layer of 50% Ra and 50% Zr", "family": "dipole layers between amorphous silica and largely crystalline hafnia", "design": {"dopant": "Zr", "codopant": "Ra", "share": 50}, "added_cations_1e14_per_cm2": {"Ra": 3.63, "Zr": 3.63}, "method": "Learned potentials made this structure. NEP89 quenched the two films, and PET-MAD relaxed them, and then, with every mass set to 25 u, melted the middle of the stack at 5000 K, held it at 3200 K for 4.5 ps, cooled it to 1400 K in 9 ps and then to 100 K, and relaxed it. r²SCAN at 500 eV (PAW, Γ point, dipole correction) then relaxed it for up to 12 steps, towards 0.12 eV/Å. Atoms tagged 0 stayed where the potentials put them, and those tagged 2 moved as one body. The undoped stacks' and crystalline oxides' values were calculated beforehand in the DFT code, with the same PAW files. A threshold shift is the vacuum step of a blank, which is the same stack with a layer of HfO₂, less this stack's.", "check_against_measurements": "This method missed its check: for six elements, differences between mean shifts were 0.32 V off, where 0.25 was allowed and predicting no change gives 0.44. That supports a large change's direction, and not its size. The other quantities are unchecked. No measured shift was compared for Ra. No measured shift was compared for Zr.", "limits": "There is no silicon channel, gate metal or fixed charge, and the layer was put at the interface by hand. The potentials have no explicit long-range electrostatics. PET-MAD's energies favour large dipoles more than r²SCAN's do, so it probably exaggerates differences between layers. The slab's free faces can set its gap. The melt's height is fixed by an assumed volume for each oxide, which the added thickness mostly repeats.", "note": "This is one small glass. Its step scatters from glass to glass by 0.6 to 1.2 V, depending on the layer, so only the mean of many is a prediction. A state's shares are as the DFT code divides it among the atoms, and another division would give other shares.", "zero_of_the_shifts": "The blank only adds HfO₂ to HfO₂, which should shift nothing, yet its vacuum step lies 0.26 ± 0.05 V from that of the stack with no layer, for an unknown cause. So the zero of these shifts is unsure by about that much, and those from the blank were mostly more negative than the measured ones.", "threshold_shift_of_all_cells_V": {"mean": -0.737, "standard_error": 0.071, "cells": 128, "mean_from_the_stack_with_no_layer": -0.472}, "r2SCAN": {"vacuum_step_hafnia_less_silica_eV": -1.099, "slab_gap_eV": 3.905, "highest_filled_state_shares": {"O": 0.95, "Si": 0.0, "Hf": 0.05, "Ra": 0.0, "Zr": 0.0}, "lowest_empty_state_shares": {"O": 0.5, "Si": 0.01, "Hf": 0.04, "Ra": 0.37, "Zr": 0.08}, "threshold_shift_V": 0.092, "largest_force_left_eV_per_angstrom": 0.071, "dopants": {"Ra": {"effective_coordination_number": 5.83, "oxygen_bond_angstrom": 2.798, "share_of_its_oxygens_on_Si": 0.25, "share_of_its_oxygens_on_Hf": 0.65}, "Zr": {"effective_coordination_number": 4.58, "oxygen_bond_angstrom": 2.032, "share_of_its_oxygens_on_Si": 0.25, "share_of_its_oxygens_on_Hf": 0.56}}, "Si_O_Si_bridges": 45, "oxygens_on_one_Si": 6, "O_O_bonds": 0}, "structure_from_the_learned_potentials": {"cell_angstrom": [10.5, 10.5, 30.0], "elements": "O Si O Si O O O O O O Si O Si O O O O Si O Si O O O Si O O Si O O O O Si Si Si O O Si O Si O O O O O O O Si Si Si O Si O Si Si O Si O O O O Si O Si Si O O O O O O Si O O Hf O O Hf Hf Hf Hf O Hf O O Hf O Hf Hf Hf Hf O Hf O O O Hf O O Hf Hf O O O O O O O O O O O Hf Hf O O O O O Hf O Hf Hf O Hf Hf O O O Hf O O O O O O O Hf O O O O O O O O Ra O Zr Ra O O O O O Zr O Zr O Ra O Ra O O Zr", "tags": "01110011101001001010010001100110000011100011000111010000011110111111101121121222211212222111122112211222212212121121222121121112222112111112121111111111111111111111", "positions_angstrom": [[3.092, 1.121, 7.796], [9.704, 8.678, 11.661], [5.415, 5.869, 9.876], [6.303, 10.326, 10.596], [2.183, 6.984, 6.005], [3.866, 6.94, 8.045], [1.46, 2.321, 9.678], [8.358, 8.023, 12.263], [3.143, 1.733, 11.579], [9.058, 6.115, 8.714], [3.243, 0.088, 11.215], [5.565, 9.463, 7.638], [1.804, 0.98, 8.761], [10.056, 8.081, 10.197], [3.583, 2.873, 5.982], [0.832, 9.074, 6.643], [8.943, 2.237, 10.73], [8.568, 6.41, 7.204], [2.178, 10.4, 9.962], [7.041, 9.083, 8.199], [3.903, 4.361, 8.279], [0.352, 8.339, 12.75], [1.005, 6.893, 8.316], [4.42, 4.039, 6.765], [9.868, 6.897, 6.314], [7.327, 6.612, 14.388], [6.92, 0.681, 13.344], [9.535, 0.22, 5.635], [8.294, 2.97, 8.264], [0.5, 1.826, 12.21], [4.695, 10.227, 10.644], [8.001, 0.454, 6.168], [0.483, 0.132, 6.37], [3.167, 1.306, 6.191], [6.786, 10.088, 5.43], [8.024, 4.979, 6.581], [1.763, 5.471, 11.388], [6.786, 3.706, 10.321], [8.092, 6.594, 12.991], [7.524, 7.674, 7.446], [7.779, 2.079, 5.989], [0.487, 0.898, 7.817], [6.946, 9.06, 9.797], [9.651, 6.064, 13.372], [7.997, 10.326, 7.697], [5.934, 3.531, 6.971], [3.774, 6.914, 6.401], [7.693, 2.522, 9.738], [1.683, 2.45, 11.268], [6.885, 10.168, 12.089], [7.532, 3.424, 6.913], [4.942, 4.558, 12.061], [3.947, 5.738, 9.152], [5.308, 9.598, 6.041], [4.627, 8.132, 5.689], [0.841, 7.464, 6.792], [4.285, 0.281, 5.623], [6.751, 1.189, 9.828], [8.472, 1.36, 13.238], [9.599, 10.266, 11.451], [9.483, 1.293, 11.917], [4.343, 5.45, 5.937], [10.371, 6.676, 9.466], [6.132, 4.992, 11.043], [7.339, 5.703, 11.858], [2.894, 9.971, 12.652], [2.009, 3.926, 11.803], [2.876, 5.921, 10.33], [4.208, 1.633, 16.428], [1.712, 0.873, 5.558], [0.554, 6.973, 13.62], [5.68, 1.648, 12.96], [3.854, 3.135, 22.563], [6.557, 8.373, 18.95], [3.952, 4.397, 16.671], [9.055, 8.381, 24.518], [6.76, 1.401, 19.221], [10.351, 3.13, 24.146], [2.44, 8.383, 23.045], [5.103, 3.131, 24.148], [6.575, 10.131, 22.756], [6.597, 4.992, 19.15], [5.404, 10.286, 18.663], [9.104, 6.63, 22.56], [9.236, 9.954, 20.402], [9.054, 1.383, 24.518], [10.351, 6.63, 24.146], [10.353, 10.13, 24.147], [7.688, 1.38, 23.042], [1.554, 4.664, 19.105], [2.779, 8.377, 20.955], [4.137, 3.111, 20.456], [6.317, 8.562, 16.935], [9.103, 10.129, 22.56], [3.806, 8.383, 24.521], [5.61, 3.218, 16.637], [5.219, 8.412, 20.471], [3.805, 4.887, 24.522], [2.439, 4.884, 23.046], [3.938, 6.685, 20.386], [6.731, 0.074, 14.813], [0.996, 4.881, 24.568], [3.805, 1.384, 24.52], [9.055, 4.882, 24.519], [1.326, 6.632, 22.757], [2.711, 2.4, 14.404], [9.105, 3.131, 22.56], [6.248, 8.38, 24.566], [1.393, 1.51, 17.067], [6.577, 3.13, 22.757], [7.914, 4.938, 20.889], [5.103, 10.13, 24.147], [1.631, 1.308, 19.075], [7.867, 8.383, 20.902], [6.247, 1.38, 24.569], [6.776, 1.512, 17.106], [1.326, 3.131, 22.759], [1.326, 10.133, 22.758], [7.69, 4.88, 23.042], [8.214, 1.41, 20.833], [2.438, 1.382, 23.046], [9.163, 6.764, 20.458], [0.516, 2.856, 19.864], [7.688, 8.381, 23.043], [4.029, 10.078, 20.433], [5.154, 4.9, 20.623], [5.302, 1.376, 20.659], [3.854, 10.132, 22.562], [5.102, 6.63, 24.146], [6.575, 6.63, 22.755], [3.855, 6.634, 22.562], [1.07, 4.363, 17.133], [10.443, 0.284, 19.081], [0.997, 8.381, 24.57], [2.72, 1.382, 20.899], [2.794, 10.185, 18.868], [9.219, 3.313, 20.452], [10.328, 8.269, 19.998], [2.864, 3.048, 18.779], [0.997, 1.38, 24.57], [6.759, 4.824, 17.091], [6.247, 4.88, 24.568], [7.887, 10.081, 18.925], [3.815, 9.51, 15.616], [2.64, 4.77, 20.903], [9.39, 0.854, 16.209], [0.352, 5.628, 10.608], [2.583, 0.204, 14.537], [9.123, 5.669, 16.217], [0.89, 10.188, 15.07], [10.238, 5.22, 19.766], [5.358, 6.614, 18.774], [5.542, 3.699, 14.69], [1.798, 6.224, 12.822], [4.402, 3.073, 13.246], [0.795, 7.086, 15.183], [2.509, 3.062, 16.428], [5.521, 3.149, 18.826], [1.485, 8.374, 17.648], [7.955, 6.724, 18.828], [4.968, 6.679, 15.528], [2.58, 6.39, 18.873], [8.043, 3.157, 18.906], [5.449, 10.381, 16.525]]}, "structure_after_r2SCAN": {"cell_angstrom": [10.5, 10.5, 30.0], "elements": "O Si O Si O O O O O O Si O Si O O O O Si O Si O O O Si O O Si O O O O Si Si Si O O Si O Si O O O O O O O Si Si Si O Si O Si Si O Si O O O O Si O Si Si O O O O O O Si O O Hf O O Hf Hf Hf Hf O Hf O O Hf O Hf Hf Hf Hf O Hf O O O Hf O O Hf Hf O O O O O O O O O O O Hf Hf O O O O O Hf O Hf Hf O Hf Hf O O O Hf O O O O O O O Hf O O O O O O O O Ra O Zr Ra O O O O O Zr O Zr O Ra O Ra O O Zr", "tags": "01110011101001001010010001100110000011100011000111010000011110111111101121121222211212222111122112211222212212121121222121121112222112111112121111111111111111111111", "positions_angstrom": [[3.092, 1.121, 7.796], [9.716, 8.756, 11.541], [5.437, 5.906, 9.81], [6.322, 10.33, 10.588], [2.183, 6.984, 6.005], [3.866, 6.94, 8.045], [1.463, 2.343, 9.634], [8.388, 8.064, 12.122], [3.192, 1.8, 11.48], [9.058, 6.115, 8.714], [3.279, 0.143, 11.199], [5.565, 9.463, 7.638], [1.804, 0.98, 8.761], [10.056, 8.166, 10.072], [3.583, 2.873, 5.982], [0.832, 9.074, 6.643], [8.977, 2.344, 10.713], [8.568, 6.41, 7.204], [2.184, 10.418, 9.968], [7.041, 9.083, 8.199], [3.903, 4.361, 8.279], [0.378, 8.418, 12.612], [1.005, 6.893, 8.316], [4.42, 4.039, 6.765], [9.868, 6.897, 6.314], [7.396, 6.706, 14.26], [6.959, 0.758, 13.229], [9.535, 0.22, 5.635], [8.294, 2.97, 8.264], [0.546, 1.835, 12.16], [4.713, 10.248, 10.6], [8.001, 0.454, 6.168], [0.483, 0.132, 6.37], [3.167, 1.306, 6.191], [6.786, 10.088, 5.43], [8.024, 4.979, 6.581], [1.755, 5.518, 11.361], [6.753, 3.718, 10.264], [8.143, 6.644, 12.869], [7.524, 7.674, 7.446], [7.779, 2.079, 5.989], [0.487, 0.898, 7.817], [6.945, 9.054, 9.787], [9.692, 6.113, 13.222], [7.997, 10.326, 7.697], [5.934, 3.531, 6.971], [3.774, 6.914, 6.401], [7.703, 2.546, 9.738], [1.714, 2.488, 11.22], [6.907, 10.136, 12.072], [7.532, 3.424, 6.913], [4.93, 4.645, 11.971], [3.947, 5.738, 9.152], [5.308, 9.598, 6.041], [4.627, 8.132, 5.689], [0.841, 7.464, 6.792], [4.285, 0.281, 5.623], [6.808, 1.186, 9.831], [8.517, 1.4, 13.165], [9.59, 10.342, 11.317], [9.52, 1.349, 11.853], [4.343, 5.45, 5.937], [10.36, 6.714, 9.447], [6.153, 5.033, 10.976], [7.374, 5.734, 11.757], [2.964, 10.077, 12.659], [1.973, 3.973, 11.739], [2.88, 5.953, 10.311], [4.242, 1.791, 16.177], [1.712, 0.873, 5.558], [0.548, 7.06, 13.505], [5.774, 1.721, 12.698], [3.971, 3.336, 22.308], [6.652, 8.562, 18.743], [4.013, 4.556, 16.308], [9.171, 8.582, 24.262], [6.847, 1.609, 19.017], [10.468, 3.331, 23.891], [2.557, 8.584, 22.79], [5.22, 3.332, 23.892], [6.692, 10.332, 22.5], [6.666, 5.193, 18.909], [5.516, 10.485, 18.515], [9.22, 6.831, 22.305], [9.351, 10.145, 20.136], [9.171, 1.584, 24.262], [10.468, 6.831, 23.89], [10.469, 10.33, 23.891], [7.805, 1.582, 22.787], [1.64, 4.86, 18.854], [2.865, 8.581, 20.703], [4.21, 3.307, 20.203], [6.398, 8.781, 16.767], [9.22, 10.33, 22.305], [3.922, 8.584, 24.266], [5.666, 3.371, 16.419], [5.296, 8.6, 20.245], [3.922, 5.088, 24.266], [2.556, 5.085, 22.791], [4.005, 6.884, 20.118], [6.724, 0.214, 14.704], [1.112, 5.082, 24.313], [3.922, 1.585, 24.265], [9.172, 5.083, 24.263], [1.443, 6.834, 22.502], [2.75, 2.573, 14.193], [9.222, 3.332, 22.304], [6.365, 8.581, 24.31], [1.48, 1.655, 16.765], [6.693, 3.331, 22.502], [8.002, 5.131, 20.644], [5.219, 10.331, 23.892], [1.737, 1.493, 18.773], [7.964, 8.585, 20.651], [6.364, 1.581, 24.313], [6.822, 1.683, 16.921], [1.442, 3.332, 22.503], [1.443, 10.334, 22.502], [7.806, 5.082, 22.787], [8.317, 1.604, 20.586], [2.555, 1.583, 22.791], [9.25, 6.954, 20.203], [0.613, 3.039, 19.596], [7.805, 8.582, 22.787], [4.111, 10.277, 20.182], [5.231, 5.097, 20.38], [5.398, 1.593, 20.461], [3.971, 10.333, 22.307], [5.219, 6.831, 23.891], [6.692, 6.831, 22.5], [3.971, 6.834, 22.306], [1.118, 4.555, 16.902], [10.556, 0.467, 18.818], [1.114, 8.582, 24.314], [2.804, 1.585, 20.636], [2.914, 10.396, 18.602], [9.326, 3.519, 20.187], [10.406, 8.451, 19.738], [2.955, 3.254, 18.489], [1.114, 1.581, 24.315], [6.763, 4.992, 16.88], [6.364, 5.08, 24.313], [8.018, 10.271, 18.655], [3.803, 9.627, 15.589], [2.724, 4.958, 20.655], [9.338, 0.796, 16.176], [0.338, 5.699, 10.603], [2.595, 0.361, 14.535], [9.184, 5.712, 16.087], [0.925, 10.218, 14.973], [10.322, 5.407, 19.522], [5.446, 6.818, 18.543], [5.816, 3.677, 14.472], [1.816, 6.293, 12.772], [4.514, 3.129, 13.148], [0.729, 7.208, 15.066], [2.522, 3.279, 16.169], [5.6, 3.33, 18.619], [1.521, 8.578, 17.336], [8.041, 6.9, 18.579], [5.091, 6.869, 15.409], [2.661, 6.573, 18.622], [8.149, 3.348, 18.65], [5.464, 10.553, 16.381]]}, "run_times": ["melt and quench of 2 cells with the learned potential PET-MAD, 64 runs (164 atoms): 1,951 to 5,797 s each on 4 vCPUs (AMD EPYC, Intel Xeon).", "r²SCAN relaxation, 128 runs (164 atoms): 260 to 1,866 s each on 16 vCPUs (AMD EPYC, Intel Xeon).", "HSE06 single point, 4 runs (164 atoms): 632 to 1,075 s each on 16 vCPUs (AMD EPYC, Intel Xeon)."]}